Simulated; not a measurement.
{"step": "CH3C(CH2)CH3* → CH3C(CH2)CH2* + H*", "face": "RuAl(110)", "about": "Part of a network of reactions for the thermal atomic layer deposition of RuAl on itself. The slab was cut from the crystal at rev-vdW-DF2's lattice (a = 2.993 Å), and is 6.3 Å thick, with its lowest 50% of atoms held and Al and Ru outermost. In rev-vdW-DF2 its surface energy is 42% above that of the lowest face that was tried, (100), at chemical potentials midway between those of the film's equilibria with its two neighbouring solids. In rev-vdW-DF2's tests of this slab with Cl, CO and an adatom, a finer k-mesh than the energies' moved an energy of adsorption by up to 0.007 eV (0.4%), a wider cell (where the site was the same) by 0.01 eV (0.6%), and more held layers by 0.05 eV (2.7%), where the percentages are of those energies' mean size. The clean slab has no moment in rev-vdW-DF2, but r²SCAN+rVV10 has a magnetic state that is 1 meV an atom lower, which isn't used.", "method": "Plane-wave PAW DFT in our DFT code. rev-vdW-DF2 made the structures and vibrations, from starts that learned potentials proposed, and r²SCAN+rVV10, optB88-vdW and RPBE are single points on those structures. optB88-vdW is close kin to rev-vdW-DF2, so their agreement shows little, and RPBE has no dispersion, so it binds large fragments too weakly. A star marks what is adsorbed. Each fragment is alone in its cell on a clean face, where a film that grows is crowded and rough. Energies are electronic, with no zero-point energy unless they say so. The slab is Al32Ru32, with its lowest 32 atoms held, in a cell of 1.01 nm² by 22.5 Å, with a dipole correction. Its k-mesh is 2×2 shifted for structures and 3×3 for energies, which are extrapolated from a Gaussian smearing of 0.2 eV. Each energy had a search for lower electronic states. rev-vdW-DF2's also tested for a magnet, and the other methods have spin only where it found one. Wavenumbers are with the slab held still, so by the reduced mass the stretch of a bond to one of its atoms is too low, by up to about half where that atom is much the lighter. Reactants and products are each at their lowest found, and apart, from runs that aren't among those timed here. Free molecules and solids were relaxed in rev-vdW-DF2 too, in cells and meshes of their own, and each method has one cutoff for them and the slab. Atoms count as bonded within 1.22 times the sum of their covalent radii plus 0.1 Å, and hollows of different stacking aren't told apart.", "search": "The learned potential PET-MAD began 18 scans and 40 guesses with the bonds half made, and refined the lowest, which it also tried at 24 other places. Another learned potential climbed from 32 copies of the lowest tops. DFT tried 2 of the lowest paths, and a lower one may exist. Moves between sites and conformers are taken to be faster than the step. One calculator jumped between all these structures, which is the likely cause of any warning on its trajectory's energy.", "known_errors": ["Against 15 barriers of small molecules on Ru, Rh, Ir and NiAl, derived from measurements (three are those of functionals that match molecular beams, one of them RPBE), the mean absolute error was 0.41 eV (46% of the mean size) in rev-vdW-DF2, 0.50 (55%) in r²SCAN+rVV10, 0.35 (39%) in optB88-vdW and 0.16 (18%) in RPBE. On average rev-vdW-DF2 put the 7 from the gas 0.56 eV (77%) too low, the 5 splittings on the surface 0.29 eV (31%) too low and the 3 recombinations 0.28 eV (22%) too high. In rev-vdW-DF2, 29 differences between them of over 0.2 eV (0.87 on average) were 58% off, and 86% had the right sign. So rev-vdW-DF2 missed our pass mark (0.2 eV and 25%, with differences under 50% off and 85% right in sign). RPBE met it. Trends between faces are barely tested. No measured case had a halogen, a precursor or a large ligand, or was on Mo or a silicide.", "A random 162 steps were searched again on PET-MAD alone, about three times as hard and from another seed. In rev-vdW-DF2 its top was over 0.1 eV lower (about 14% of a typical barrier) in 24, and that much higher in 11. Only 10 of the lower ones were converged saddles that lead to the products, and those were at most 0.5 eV lower.", "As a test of the program alone, VASP made r²SCAN+rVV10 single points on the same structures for 1099 steps of smaller fragments without spin. Its barriers differed from our DFT code's by a mean 0.004 eV (0.6% of their mean size), and by at most 0.03."], "outcome": "The top is a saddle that was converged on DFT's forces, with a negative curvature along its mode. DFT relaxations from its two sides gave the structures before and after it. Those could stop at 0.05 eV/Å, so either may be a shelf and no true minimum.", "top_above_the_reactants_eV": {"rev-vdW-DF2": 0.35, "r²SCAN+rVV10": 0.32, "optB88-vdW": 0.39, "RPBE": 0.43, "range": "0.11 eV, 30% of their mean size (0.07 eV without RPBE)"}, "top_above_the_free_molecule_eV": {"rev-vdW-DF2": -0.93, "r²SCAN+rVV10": -1.14, "optB88-vdW": -0.81, "RPBE": 0.24, "range": "1.38 eV, 177% of their mean size (0.33 eV without RPBE)", "signs": "differ, but only by RPBE's"}, "reaction_energy_eV": {"rev-vdW-DF2": -0.46, "r²SCAN+rVV10": -0.61, "optB88-vdW": -0.37, "RPBE": -0.33, "range": "0.28 eV, 63% of their mean size (0.24 eV without RPBE)", "signs": "agree"}, "rates": {"about": "By transition-state theory, at kT/h over the highest in free energy of the top and the two sides, with no tunnelling, diffusion or count of equivalent paths. Where two fragments meet, a constant is per site, and is to be multiplied by both coverages. The adsorbate's atoms vibrate harmonically on a rigid slab, with imaginary modes and those under 50 cm⁻¹ raised to that, which understates the entropy of what is loosely bound.", "°C": [200, 300, 400], "forward": {"rev-vdW-DF2_zero_point_change_to_the_top_eV": -0.11, "rev-vdW-DF2_prefactor_over_the_top_at_300_°C_per_s": "4.7e+12", "log10_rate_constant_per_s": {"rev-vdW-DF2": [10.1, 10.6, 11.0], "r²SCAN+rVV10": [10.4, 10.9, 11.2], "optB88-vdW": [9.7, 10.3, 10.7], "RPBE": [9.3, 9.9, 10.4], "range": [1.1, 1.0, 0.8], "range_without_RPBE": [0.7, 0.6, 0.5]}}, "backward": {"rev-vdW-DF2_zero_point_change_to_the_top_eV": 0.02, "rev-vdW-DF2_prefactor_over_the_top_at_300_°C_per_s": "7.9e+12", "log10_rate_constant_per_s": {"rev-vdW-DF2": [4.1, 5.6, 6.8], "r²SCAN+rVV10": [2.8, 4.6, 5.8], "optB88-vdW": [4.6, 6.1, 7.1], "RPBE": [4.6, 6.1, 7.1], "range": [1.8, 1.5, 1.3], "range_without_RPBE": [1.8, 1.5, 1.3]}}, "from_the_gas": {"about": "Of an ideal gas that is trapped at every collision, and then either leaves or takes this step, on 15 sites a nm².", "collisions_per_site_and_s_at_10_Pa": [11000.0, 9800.0, 9000.0], "log10_chance_per_collision": {"rev-vdW-DF2": [0.0, 0.0, 0.0], "r²SCAN+rVV10": [0.0, 0.0, 0.0], "optB88-vdW": [0.0, 0.0, 0.0], "RPBE": [-6.5, -6.2, -5.9], "range": [6.5, 6.2, 5.9], "range_without_RPBE": [0.0, 0.0, 0.0]}}}, "in_rev-vdW-DF2": {"apart": {"CH3C(CH2)CH3*": "C to 1 Al and 2 Ru; C to 1 Ru", "CH3C(CH2)CH2*": "C to 1 Ru (×2); C to 1 Al and 2 Ru", "H*": "H to 2 Ru"}, "along_the_path": {"before": {"eV_against_the_top_on_the_structures_mesh": -0.01, "parting_C9–H10_Å": 1.26, "bonded": "C to 1 Ru (×3); H to 1 Ru"}, "top": {"eV_against_the_top_on_the_structures_mesh": 0.0, "parting_C9–H10_Å": 1.39, "bonded": "C to 1 Ru (×3); H to 1 Ru"}, "after": {"eV_against_the_top_on_the_structures_mesh": -0.68, "parting_C9–H10_Å": 2.67, "bonded": "C to 1 Ru (×3); H to 1 Al and 2 Ru"}}, "at_the_top": {"bonds_to_the_slab_Å": {"C1–Ru(s)": [2.16], "C4–Ru(s)": [2.25], "C9–Ru(s)": [2.29], "H10–Ru(s)": [1.73]}, "own_bonds_Å": {"C1–C4": 1.48, "C4–C5": 1.52, "C4–C9": 1.46, "C9–H10": 1.39}, "bader_charge_e": -0.31, "bader_charges_e": {"C1": -0.16, "C4": -0.09, "C5": 0.01, "C9": -0.1}, "work_function_eV": {"clean": 4.91, "with_it": 4.2}, "d_band_centre_of_the_bonded_atoms_when_clean_eV": -0.83, "largest_move_of_a_slab_atom_Å": 0.32, "wavenumbers_cm-1": "547i 77 91 111 213 271 324 378 394 444 452 586 606 798 896 947 967 1007 1016 1063 1113 1251 1291 1354 1392 1414 1425 1436 1675 2894 2920 2943 2977 2992 2996 3052", "structure_Å": "C1 0.00 0.00 2.14; H2 0.05 -1.01 2.59; H3 -0.88 0.54 2.51; C4 1.26 0.76 2.28; C5 2.42 0.02 2.93; H6 2.20 -0.10 4.00; H7 2.55 -1.00 2.52; H8 3.37 0.55 2.82; C9 1.22 2.20 2.52; H10 1.64 3.02 1.48; H11 0.25 2.64 2.77; H12 2.02 2.58 3.16; Ru(s) -0.36 -0.64 0.11; Ru(s) 1.45 1.78 0.28"}}, "notes": ["No barrier was sought between the gas and its adsorbed state."], "run_times": ["a search for a fragment's poses with the learned potential PET-MAD (76 atoms): 467 s on 16 vCPUs (Intel Xeon).", "a search for a step's saddles with the learned potential PET-MAD (76 atoms): 672 s on 16 vCPUs (AMD EPYC).", "rev-vdW-DF2 search for a saddle and its ends in our DFT code, with the learned potential PET-MAD choosing the steps (76 atoms): 707 s on 16 vCPUs (Intel Xeon).", "rev-vdW-DF2 relaxation of a slab in our DFT code (64 atoms): 22 s on 16 vCPUs (AMD EPYC).", "rev-vdW-DF2 single point on a slab in our DFT code, with a search for lower electronic states, 3 runs (64 to 76 atoms): 40 to 566 s each on 16 vCPUs (AMD EPYC, Intel Xeon).", "r²SCAN+rVV10 single point on a slab in our DFT code, with a search for lower electronic states, 2 runs (64 to 76 atoms): 60 to 193 s each on 16 vCPUs (AMD EPYC, Intel Xeon).", "optB88-vdW single point on a slab in our DFT code, with a search for lower electronic states, 2 runs (64 to 76 atoms): 36 to 61 s each on 16 vCPUs (Intel Xeon).", "RPBE single point on a slab in our DFT code, with a search for lower electronic states, 2 runs (64 to 76 atoms): 22 to 29 s each on 16 vCPUs (Intel Xeon).", "searches for saddles and their ends with a learned potential, and not DFT (76 atoms): 20 s on one shared H100.", "rev-vdW-DF2 force constants of an adsorbate by finite differences in our DFT code, 2 runs (76 atoms): 332 to 949 s each on 16 vCPUs (AMD EPYC, Intel Xeon)."]}